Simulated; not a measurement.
{"formula": "Li7O2Cl3", "space_group": "I4/mmm", "property": "refractive index and optical absorption", "method": {"name": "r²SCAN by independent particles, moved to HSE06's gap, without excitons, local fields, phonons or spin–orbit coupling", "program": "dft", "known_error": "In our tests on 54 crystals with direct gaps over 1.2 eV, it missed the refractive index measured below the gap by 3% on average, while Abbe numbers were about a quarter too high, and absorption near the edge was often only half the measured."}, "notes": ["The onsets share the error of HSE06's gap. In our tests on 19 crystals other than halides to which it gave over 6 eV, HSE06 missed the measured gap, mostly an edge of absorption, by 0.65 eV on average, and was usually too narrow.", "Coordinates of k are in the reciprocal axes of the conventional cell.", "The remaining notes are on the crystal's structure and ground state.", "The gap in r²SCAN is typically 20 to 30% too narrow, by our tests."], "values": {"refractive_index_at_long_wavelengths": 1.7, "electronic_permittivity": 2.88, "refractive_index_at_589_nm": 1.72, "birefringence_at_long_wavelengths": 0.0, "birefringence_at_589_nm": 0.001, "abbe_number": 49, "onset_of_direct_absorption_at_1_per_μm_eV": 6.86, "onset_above_band_gap_eV": 0.28, "onset_of_direct_absorption_at_10_per_μm_eV": 7.14, "direct_absorption_at_589_nm_per_μm": 0, "efficiency_of_an_ideal_solar_cell_0.5_μm_thick_by_direct_absorption_percent": 0.0}, "structure": {"cell": {"a": 3.826, "c": 20.431}, "sites": [["Li", "2a", 0, 0, 0], ["Li", "4e", 0, 0, 0.187], ["Li", "8g", 0, 0.5, 0.0948], ["O", "4e", 0, 0, 0.0944], ["Cl", "2b", 0, 0, 0.5], ["Cl", "4e", 0, 0, 0.3102]], "relaxed_in": "r²SCAN", "starting_structure": "a calculated one, made by putting other elements into a structure from the Materials Project or the Crystallography Open Database and relaxing it with the learned potential PET-OMat"}, "ground_state": {"method": "r²SCAN", "program": "dft", "energy_above_hull_meV_per_atom": 19, "magnetic_order": "none"}, "notes_on_the_results": {"notes": ["Every transition is moved up by 0.83 eV, which makes the least direct gap 6.86 eV, as in HSE06. The band gap in HSE06 is 6.57 eV, and without phonons nothing is absorbed between the two.", "The transition across r²SCAN's least direct gap, at the zone-boundary point k = (0.5, 0, 0.5), is allowed: its Kane energy 2|p|²/m is 1.41 eV, as a mean over polarisations (0.66 across c and 2.9 along c).", "The polarisations' onsets lie close together: their spread, from where one reaches 1 per μm to where all do, is 0.04 eV.", "Up to 14 eV, the mean ε₂, smoothed by 0.1 eV, has peaks of 5.3 at 9.9 eV and 4.8 at 12.0 eV."]}, "run_times": {"this_property": ["HSE06 single point with band energies (12 atoms, 49 k-points, bands at 5 k-points): 10 s on 16 vCPUs (AMD EPYC).", "r²SCAN single point with independent-particle optics (12 atoms, 100 k-points, 50-point k-mesh for the optics, 64 bands, k·p interpolation between the k-points): 44 s on 4 vCPUs (Intel Xeon).", "r²SCAN single point with independent-particle optics (12 atoms, 100 k-points, 1 k-point for the optics, 24 empty bands): 7 s on 4 vCPUs (Intel Xeon).", "Together these used 6.1 vCPU-minutes."]}}